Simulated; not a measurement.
{"title": "Co-reactant's ligand exchange, on α-cristobalite SiO₂(101) with 4.9 single silanols per nm²: first BCl₃ binds at O–H and loses Cl as HCl; and in this step NH₃ replaces the grafted group's Cl with NH₂, releasing HCl", "sort": "co-reactant's ligand exchange", "process": "Steps of this sort occur in a co-reactant's half-cycle of atomic layer deposition. These molecules and this surface are one of many combinations that were calculated for comparison, and need not be a working process.", "equation": "O–BCl₂* + NH₃ → O–BCl(NH₂)* + HCl", "notation": "A star marks what is bound to the surface. The atoms before a grafted atom count the surface's hydrogens that its ligands have taken, and it may be bonded to more.", "surface": "α-cristobalite SiO₂(101) with 4.9 single silanols per nm², carrying the product of O–H* + BCl₃ → O–BCl₂* + HCl. Its B atom is bonded to one O of the face's own", "molecules": ["BCl₃, boron trichloride", "NH₃, ammonia", "HCl, hydrogen chloride"], "series": [{"series": "on several surfaces: first BCl₃ binds at X–H and loses Cl as HCl; and in this step NH₃ replaces the grafted group's Cl with NH₂, releasing HCl", "what_changes": "the surface", "here": "α-cristobalite SiO₂(101) with 4.9 single silanols per nm²"}, {"series": "on α-cristobalite SiO₂(101) with 4.9 single silanols per nm²: first MCl₃ binds at O–H and loses Cl as HCl; and in this step NH₃ replaces the grafted group's Cl with NH₂, releasing HCl", "what_changes": "the central atom M", "here": "B"}, {"series": "on α-cristobalite SiO₂(101) with 4.9 single silanols per nm²: first BL₃ binds at O–H and loses L as HL; and in this step NH₃ replaces the grafted group's L with NH₂, releasing HL", "what_changes": "the ligand L", "here": "Cl"}, {"series": "on α-cristobalite SiO₂(101) with 4.9 single silanols per nm²: first BCl₃ binds at O–H and loses Cl as HCl; and in this step HY replaces the grafted group's Cl with Y, releasing HCl", "what_changes": "the molecule HY", "here": "NH₃"}], "method": {"slab": "The slab was cut from the bulk crystal, with two sheets of tetrahedra. Its lowest layers are held at the bulk's places, and their cut bonds are capped with H. Its top was annealed with the learned potential PET-MAD-S 1.6, and r²SCAN+rVV10 then chose among several forms. The cell has r²SCAN+rVV10's own lattice constants. For this record DFT relaxed all but the 40 held atoms of the slab's 114 (BSi₃₂H₁₅O₆₄Cl₂), in a periodic cell of 12.86 by 12.86 Å at 99° (1.63 nm²) that is 22.5 Å high.", "dft": "Plane-wave PAW DFT in our DFT code, with a cutoff of 540 eV (around which the plane waves fade out), the Γ point alone, Gaussian smearing of 0.01 eV and a dipole correction. Each gas is one molecule in a box, at the same cutoff. Structures were converged on r²SCAN+rVV10's own forces, to 0.03 eV/Å unless a doubt says otherwise, by our optimiser, in which a learned potential only chooses the next point. Each energy is then a single point with a search for lower electronic states, magnetic ones included. The values in HSE06-D3(BJ), rev-vdW-DF2, RPBE and ωB97M-V are such single points on r²SCAN+rVV10's structures, and not those methods' own minima or saddles. RPBE has no dispersion term, so can put a state that dispersion binds, as it does a large adsorbed molecule, far too high.", "search": "Paths were searched with the potential PET-MAD (PET-MAD-S 1.6, learned from r²SCAN without spin), with D3(BJ) added. From 6 choices of reacting atoms it relaxed 195 poses with the bonds half made, tried to climb from 30 of them to saddles, and drove the bonds from 20 other starts, and found 39 paths, repeats included. The choices were of these sorts: at the grafted B, with the molecule's hydrogen going straight to the Cl; at the grafted B, with the molecule's proton passed on by an OH bonded to one Si. A second learned potential made 145 further searches for saddles and relaxed 200 poses of the adsorbed gas. 8 of the lowest paths were then tried in DFT. The record gives one that runs downhill from the gas if there is one, and otherwise the lowest, preferring those without side reactions. Each saddle has a negative curvature in DFT, and was followed down on both sides. A lower path, or another reaction altogether, may exist. Any barrier between the gas and the path's start wasn't searched for in DFT.", "clusters": "A value “on a cluster” is the slab's in ωB97M-V, plus the named method's less ωB97M-V's on H4BCl2NO, which is cut from each structure around the reacting atoms, with H on its 1 cut bonds. A gas is its own cluster. Those runs are our DFT code's, all-electron and scalar-relativistic, with the functionals in x2c-TZVPPall with added diffuse functions, and with no counterpoise correction. CCSD(T) is on restricted Hartree–Fock orbitals, with a frozen core and frozen natural orbitals, in x2c-TZVPPall, and MP2 adds the step to x2c-QZVPPall with diffuse functions, without extrapolating. Whatever the cluster leaves out, such as most of a molecule's binding by dispersion, stays the hybrid's. As a test of the cut, the change from r²SCAN+rVV10 to ωB97M-V in the barrier differs by 0.01 eV between cluster and slab, or 1% of that value.", "zero_point_terms": "They are harmonic, from the vibrations of 8 atoms at and around the reacting bonds, with all the others held. Each is for r²SCAN+rVV10's own states, and needn't suit a method whose value is between others.", "warnings": "The optimiser's points go through the program's interface for dynamics, which can warn of a trajectory's energy whenever the search jumps to an unrelated structure. A real change of electronic state at a given structure shows against its single point, and is then listed as a doubt."}, "known_errors": ["This sort of step missed our check against measurements. Against 4 measured apparent activation energies, of silanes with silica's OH and of water with Al–CH₃, with zero-point terms added, r²SCAN+rVV10 was off by 0.27 eV on average (31% of their mean size), and too low in 2. On the same structures the error was 0.26 eV (30%) in HSE06-D3(BJ), 0.28 eV (33%) in rev-vdW-DF2, 0.48 eV (56%) in RPBE. Of 5 differences over 0.3 eV between those cases, r²SCAN+rVV10 had the right sign in 3, and was off by 0.45 eV (55%) on average. One reference was measured in supercritical CO₂, and one is our slope through two measured rates. No barrier of a metal precursor, or on a nitride, was checked. As a rough test of energies, one molecule's ligand exchanges in r²SCAN+rVV10 released this share of a whole cycle's measured heat, which includes the film's condensation: 72% for Al₂O₃.", "In 97 random steps of this kind, searched with one potential, a second search with twice the tries found a path more than 0.1 eV lower, or one with no barrier, in 16, where barriers averaged 0.9 eV. Three slower ones hadn't ended, and neither search can find a mechanism that wasn't among its routes.", "On our structures, mostly of non-metals, VASP's single points repeated 133 of r²SCAN+rVV10's barriers to 0.008 eV on average (1% of their mean size), and 159 reaction energies to 0.012 eV (1%). A finer k-mesh moved such values by under 0.01 eV on average (under 1%), and by 0.17 eV at most.", "Energies are electronic ones, extrapolated to no smearing, with no zero-point, thermal or entropy terms and no spin–orbit coupling. They hold for this slab and coverage, and the slab's size wasn't varied for this case."], "doubts": ["Some of these results are doubtful; see the notes after them."], "reacting_bonds": {"site_and_mechanism": "at the grafted B, with the molecule's hydrogen going straight to the Cl", "bonds_to_form": ["H116–Cl114", "B112–N115"], "bonds_to_break": ["N115–H116"], "bonds_free_to_break_or_stay": ["B112–Cl114"]}, "outcome": "One saddle was found on the path. The path's largest rise is from the adsorbed complex to the products apart.", "values": [{"quantity": "barrier"}, {"quantity": "saddle's energy from the gas"}, {"quantity": "reverse barrier, with further reactions"}, {"quantity": "largest rise", "definition": "Each method's own largest rise from one state to a later one, between the reactants and the products, among the states that it calculated. In r²SCAN+rVV10 it's from the adsorbed complex to the products apart.", "eV": {"r²SCAN+rVV10": 1.21, "CCSD(T) on a cluster": 1.13, "HSE06-D3(BJ)": 1.19, "rev-vdW-DF2": 1.09, "RPBE": 0.81, "ωB97M-V": 1.13}, "agreement": "The slab's 4 methods with dispersion span 0.12 eV, or 10% of r²SCAN+rVV10's value.", "zero_point_term_to_add_eV": {"r²SCAN+rVV10": -0.22}}, {"quantity": "adsorption energy", "definition": "The energy of the adsorbed complex less that of the reactants apart. It's negative where the gas binds. In that state B112–N115 formed already, though none of the step's bonds has parted. Only places near the reacting sites were searched.", "eV": {"r²SCAN+rVV10": -1.57, "CCSD(T) on a cluster": -1.5, "HSE06-D3(BJ)": -1.59, "rev-vdW-DF2": -1.47, "RPBE": -0.96, "ωB97M-V": -1.52}, "agreement": "The slab's 4 methods with dispersion agree on the sign, and span 0.12 eV, or 8% of r²SCAN+rVV10's value. RPBE, without dispersion, has the same sign as r²SCAN+rVV10.", "zero_point_term_to_add_eV": {"r²SCAN+rVV10": 0.19}}, {"quantity": "reaction energy", "definition": "The energy of the products apart less that of the reactants apart. It's negative where the step releases energy. The surface after was relaxed from this path's end, and may not be in its lowest form.", "eV": {"r²SCAN+rVV10": -0.36, "CCSD(T) on a cluster": -0.37, "HSE06-D3(BJ)": -0.39, "rev-vdW-DF2": -0.38, "RPBE": -0.43, "ωB97M-V": -0.39}, "agreement": "The slab's 4 methods with dispersion agree on the sign, and span 0.03 eV, or 8% of r²SCAN+rVV10's value. RPBE, without dispersion, has the same sign as r²SCAN+rVV10.", "zero_point_term_to_add_eV": {"r²SCAN+rVV10": -0.03}}, {"quantity": "reaction energy to the lowest product found", "definition": "The same equation's energy, to the lowest product of a separate search over sites and conformers, which a learned potential proposed and DFT relaxed. No path to that product was calculated. This case's series take this value. Its route or site, before it relaxed: at the grafted B, with the molecule's proton passed on by an OH bonded to one Si. In it O104 is bonded to H116 and Si81; B112 is bonded to O98, N115 and Cl114; N115 is bonded to H118, H117 and B112; H116 is bonded to O104. It's the lower of the two in r²SCAN+rVV10, but in RPBE the product of the plain reaction energy lies lower.", "eV": {"r²SCAN+rVV10": -0.46, "HSE06-D3(BJ)": -0.48, "rev-vdW-DF2": -0.45, "RPBE": -0.37, "ωB97M-V": -0.48}, "agreement": "The slab's 4 methods with dispersion agree on the sign, and span 0.03 eV, or 7% of r²SCAN+rVV10's value. RPBE, without dispersion, has the same sign as r²SCAN+rVV10."}, {"quantity": "reaction energy before anything leaves, with further reactions", "definition": "The energy of the path's end less that of the reactants apart. At the path's end the acid is a salt, with its proton on N115, 1.7 Å from the halide. It isn't that of the equation as written, since other bonds have changed too (in the path's end, Cl114–H116 parted).", "eV": null, "withheld_because": ["The path's end isn't the equation's product, since N115–H116 formed again as it relaxed."]}, {"quantity": "desorption energy of what leaves, with further reactions", "definition": "The energy of the products apart less that of the path's end. It includes the surface's relaxation afterwards, and no barrier to it was searched for. At the path's end the acid is a salt, with its proton on N115, 1.7 Å from the halide. It isn't that of the equation as written, since other bonds have changed too (in the path's end, Cl114–H116 parted).", "eV": null, "withheld_because": ["The path's end isn't the equation's product, since N115–H116 formed again as it relaxed."]}], "states": {"about": "All of these are r²SCAN+rVV10's, unless a key names another method. An atom's number is its place in the cell, and a bonded neighbour is any atom within about 1.3 times the sum of the covalent radii, which at a saddle can be a mere contact. Energies count from the surface before the step, with any arriving gas far away. An imaginary wavenumber is from DFT's curvature along a direction that the optimiser's model gave, so its size is a lower limit. Stiff vibrations are the harmonic ones above 1300 cm⁻¹, of the atoms around the reacting bonds alone. A slab's gap and edges are those of the whole thin slab at its k-points, surface states and underside included, so they aren't the material's own. Where a molecule has no bound empty level, its LUMO is a state of its box. The dipole is the whole cell's, and is positive where its positive end is on top.", "in_order": [{"state": "the surface before the step", "is": "a minimum", "lengths_Å": {"B112–Cl114": 1.75}, "stiff_vibrations_per_cm": [1386], "bonded_neighbours_Å": {"B112": "O98 1.33, Cl114 1.75, Cl113 1.77", "Cl114": "B112 1.75"}, "bader_charges_e": {"B112": 2.25, "Cl114": -0.72}, "gap_eV": {"r²SCAN+rVV10": 6.59, "HSE06-D3(BJ)": 7.49}, "band_edges_from_the_vacuum_eV": {"r²SCAN+rVV10": {"highest_filled": -8.23, "lowest_empty": -1.64}, "HSE06-D3(BJ)": {"highest_filled": -8.93, "lowest_empty": -1.44}}, "dipole_e_Å": -0.19}, {"state": "the arriving gas", "is": "a molecule of NH₃", "lengths_Å": {"N115–H116": 1.01}, "stiff_vibrations_per_cm": [1670, 1671, 3475, 3592, 3594], "bonded_neighbours_Å": {"N115": "H118 1.01, H116 1.01, H117 1.01", "H116": "N115 1.01"}, "bader_charges_e": {"N115": -1.05, "H116": 0.35}, "homo_lumo_gap_eV": {"r²SCAN+rVV10": 6.23, "HSE06-D3(BJ)": 6.76}}, {"state": "the adsorbed complex", "is": "a minimum off the path, the lowest that was found with the gas whole, which may lie at another site", "energy_eV": -1.57, "lengths_Å": {"N115–H116": 1.03, "N115–B112": 1.59, "H116–O104": 1.9}, "stiff_vibrations_per_cm": [1436, 1642, 1675, 3242, 3306, 3544], "bonded_neighbours_Å": {"O104": "H108 0.97, Si81 1.64", "B112": "O98 1.39, N115 1.59, Cl114 1.84, Cl113 1.93", "N115": "H118 1.01, H117 1.03, H116 1.03, B112 1.59", "H116": "N115 1.03"}, "bader_charges_e": {"O104": -1.45, "B112": 2.25, "N115": -1.32, "H116": 0.48, "sum over the atoms from the gas": 0.06}, "gap_eV": {"r²SCAN+rVV10": 5.86, "HSE06-D3(BJ)": 6.69}, "dipole_e_Å": 0.0}, {"state": "the path's start", "is": "a minimum", "energy_eV": -1.31, "lengths_Å": {"H116–Cl114": 2.94, "B112–N115": 1.63, "N115–H116": 1.02, "B112–Cl114": 1.9}}, {"state": "the saddle", "is": "a saddle", "energy_eV": -0.56, "lengths_Å": {"H116–Cl114": 1.97, "B112–N115": 1.54, "N115–H116": 1.07, "B112–Cl114": 2.88}, "angles_deg": {"N115–H116–Cl114": 142, "B112–Cl114–H116": 44, "H116–N115–B112": 99, "Cl114–B112–N115": 75}, "imaginary_wavenumber_per_cm": 100, "stiff_vibrations_per_cm": [1359, 1456, 1582, 1613, 2646, 3399, 3522], "bonded_neighbours_Å": {"B112": "O98 1.32, N115 1.54, Cl113 1.74", "Cl114": "none", "N115": "H117 1.02, H118 1.02, H116 1.07, B112 1.54", "H116": "N115 1.07"}, "bader_charges_e": {"B112": 2.31, "Cl114": -0.74, "N115": -1.41, "H116": 0.51}, "gap_eV": {"r²SCAN+rVV10": 5.13, "HSE06-D3(BJ)": 6.0}, "dipole_e_Å": -0.13}, {"state": "the path's end", "is": "a minimum", "lengths_Å": {"H116–Cl114": 1.73, "B112–N115": 1.5, "N115–H116": 1.15, "B112–Cl114": 3.27}, "stiff_vibrations_per_cm": [1362, 1452, 1501, 1599, 1707, 3389, 3537], "bonded_neighbours_Å": {"B112": "O98 1.33, N115 1.50, Cl113 1.74", "Cl114": "none", "N115": "H117 1.02, H118 1.02, H116 1.15, B112 1.50", "H116": "N115 1.15"}, "bader_charges_e": {"B112": 2.31, "Cl114": -0.7, "N115": -1.45, "H116": 0.5}, "gap_eV": {"r²SCAN+rVV10": 5.36, "HSE06-D3(BJ)": 6.24}, "dipole_e_Å": -0.12}, {"state": "the surface after the step", "is": "a minimum", "lengths_Å": {"B112–N115": 1.39}, "stiff_vibrations_per_cm": [1477, 1637, 3578, 3692], "bonded_neighbours_Å": {"B112": "O98 1.35, N115 1.39, Cl113 1.81", "N115": "H117 1.00, H118 1.01, B112 1.39"}, "bader_charges_e": {"B112": 2.31, "N115": -1.58}, "gap_eV": {"r²SCAN+rVV10": 6.26, "HSE06-D3(BJ)": 7.15}, "band_edges_from_the_vacuum_eV": {"r²SCAN+rVV10": {"highest_filled": -7.66, "lowest_empty": -1.39}, "HSE06-D3(BJ)": {"highest_filled": -8.38, "lowest_empty": -1.23}}, "dipole_e_Å": 0.07}, {"state": "the leaving gas", "is": "a molecule of HCl", "lengths_Å": {"H116–Cl114": 1.28}, "stiff_vibrations_per_cm": [2971], "bonded_neighbours_Å": {"Cl114": "H116 1.28", "H116": "Cl114 1.28"}, "bader_charges_e": {"Cl114": -0.29, "H116": 0.29}, "homo_lumo_gap_eV": {"r²SCAN+rVV10": 7.77, "HSE06-D3(BJ)": 8.29}}]}, "structures": {"about": "Positions in Å of the reacting groups and the atoms that hold them, with the vacuum along +z. The slab is periodic in its plane, so two bonded atoms may be printed a cell apart. The minima and saddles are r²SCAN+rVV10's.", "the path's start": "O98 1.30 11.18 13.76; B112 1.11 10.59 15.00; Cl113 0.50 11.79 16.26; Cl114 2.68 9.71 15.63; N115 0.01 9.39 14.93; H116 -0.17 9.03 15.87; H117 -0.88 9.71 14.55; H118 0.33 8.61 14.36", "the saddle": "O98 1.16 11.19 13.79; B112 0.82 10.66 14.96; Cl113 0.52 11.62 16.38; Cl114 3.34 9.41 15.59; N115 0.51 9.16 15.08; H116 1.48 8.81 15.36; H117 -0.17 8.93 15.81; H118 0.25 8.68 14.21", "the path's end": "O98 1.08 11.18 13.79; B112 0.68 10.66 14.95; Cl113 0.14 11.64 16.28; Cl114 3.56 9.35 15.77; N115 0.76 9.17 15.18; H116 1.88 9.07 15.45; H117 0.21 8.83 15.96; H118 0.62 8.57 14.37"}, "notes_on_the_results": {"doubts": ["By the path's end, Cl114–H116 parted too. The equation doesn't show that, and the energies include it."]}, "run_times": ["search for the lowest product with the learned potential PET-MAD and D3(BJ), 2 runs (116 to 118 atoms): 383 to 556 s each on 16 vCPUs (AMD EPYC, Intel Xeon).", "first guesses at the step's saddles with the learned potential PET-MAD and D3(BJ), 2 runs (116 to 118 atoms): 311 to 410 s each on 16 vCPUs (AMD EPYC).", "relaxations with a learned potential, and not DFT, 3 runs (114 to 118 atoms): 35 to 48 s each on one shared H100.", "checks of the proposed structures with the learned potential PET-MAD and D3(BJ), 3 runs (116 to 118 atoms): 36 to 485 s each on 8 vCPUs (AMD EPYC, Intel Xeon).", "r²SCAN+rVV10 relaxation in our DFT code, with the learned potential PET-MAD choosing the steps, 15 runs (112 to 118 atoms): 25 to 124 s each on 16 vCPUs (AMD EPYC, AMD EPYC 9755, AMD EPYC 9R45, Intel Xeon, Intel Xeon 6975P-C).", "r²SCAN+rVV10 single point in our DFT code, with a search for lower electronic states, 18 runs (112 to 118 atoms): 36 to 169 s each on 16 vCPUs (AMD EPYC, Intel Xeon).", "r²SCAN+rVV10 relaxation of a molecule in our DFT code, with the learned potential PET-MAD choosing the steps, 3 runs (2 to 4 atoms): 14 to 20 s each on 8 vCPUs (AMD EPYC, Intel Xeon).", "r²SCAN+rVV10 single point of a molecule in our DFT code, with a search for lower electronic states, 3 runs (2 to 4 atoms): 16 to 18 s each on 8 vCPUs (AMD EPYC).", "search for the step's paths with the learned potential PET-MAD and D3(BJ) (118 atoms): 5,094 s on 16 vCPUs (AMD EPYC).", "searches for saddles and their ends with a learned potential, and not DFT, 3 runs (118 atoms): 7 to 222 s each on one shared H100.", "turning groups about their bonds, with no energies: 2 s on 4 vCPUs (Intel Xeon).", "r²SCAN+rVV10 search for saddles and their ends in our DFT code, with the learned potential PET-MAD choosing the steps (118 atoms): 2,227 s on 16 vCPUs (AMD EPYC 9755).", "rev-vdW-DF2 single point in our DFT code, with a search for lower electronic states, 2 runs (114 to 116 atoms): 45 to 62 s each on 16 vCPUs (AMD EPYC).", "RPBE single point in our DFT code, with a search for lower electronic states, 2 runs (114 to 116 atoms): 34 to 35 s each on 16 vCPUs (AMD EPYC, Intel Xeon).", "HSE06-D3(BJ) single point in our DFT code, with a search for lower electronic states (116 atoms): 285 s on 16 vCPUs (AMD EPYC).", "ωB97M-V single point in our DFT code, with a search for lower electronic states (116 atoms): 733 s on 16 vCPUs (Intel Xeon).", "rev-vdW-DF2 single point of a molecule in our DFT code, with a search for lower electronic states, 2 runs (2 to 4 atoms): 10 to 18 s each on 8 vCPUs (AMD EPYC, Intel Xeon).", "RPBE single point of a molecule in our DFT code, with a search for lower electronic states, 2 runs (2 to 4 atoms): 6 to 18 s each on 8 vCPUs (AMD EPYC).", "HSE06-D3(BJ) single point of a molecule in our DFT code, with a search for lower electronic states, 2 runs (2 to 4 atoms): 11 s each on 8 vCPUs (AMD EPYC).", "ωB97M-V single point of a molecule in our DFT code, with a search for lower electronic states, 2 runs (2 to 4 atoms): 31 to 35 s each on 8 vCPUs (AMD EPYC).", "HSE06-D3(BJ) single point in our DFT code, with a search for lower electronic states (114 atoms): 15 s on one H200.", "ωB97M-V single point in our DFT code, with a search for lower electronic states (114 atoms): 30 s on one H200.", "rev-vdW-DF2 single points on 4 structures in our DFT code, with a search for lower electronic states (118 atoms): 344 s on 16 vCPUs (Intel Xeon).", "RPBE single points on 4 structures in our DFT code, with a search for lower electronic states (118 atoms): 154 s on 16 vCPUs (Intel Xeon).", "HSE06-D3(BJ) single points on 4 structures in our DFT code, with a search for lower electronic states (118 atoms): 835 s on 16 vCPUs (Intel Xeon).", "ωB97M-V single points on 4 structures in our DFT code, with a search for lower electronic states (118 atoms): 2,825 s on 16 vCPUs (Intel Xeon).", "r²SCAN+rVV10 force constants by finite differences in our DFT code, 5 runs (114 to 118 atoms): 184 to 1,112 s each on 16 vCPUs (AMD EPYC, Intel Xeon).", "r²SCAN+rVV10 force constants by finite differences in our DFT code, 2 runs (2 to 4 atoms): 44 to 50 s each on 8 vCPUs (AMD EPYC).", "single points of a molecule or a capped cluster in HSE06-D3(BJ), ωB97M-V, r²SCAN+rVV10, in a triple-zeta basis, in our DFT code, 7 runs (2 to 9 atoms): 3 to 21 s each on 8 vCPUs (AMD EPYC, Intel Xeon).", "CCSD(T) of a molecule or a capped cluster in a triple-zeta basis, with MP2 in a quadruple-zeta one, in our DFT code, 7 runs (2 to 9 atoms): 6 to 100 s each on 8 vCPUs (AMD EPYC, Intel Xeon)."]}